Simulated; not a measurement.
{"formula": "HfTiPd4Zn2", "space_group": "P4/mmm", "property": "relaxed structure and formation energy", "method": {"name": "r²SCAN", "program": "dft", "known_error": "On alloys and other crystals with few anions or none in our tests, it missed measured formation enthalpies by 0.05 eV per atom and volumes by 1.5% on average. Its competing phases and elements may have used any of our builds. Put on one zero, their energies agreed within 0.13 meV per atom in nine of ten, but about one magnetic run in fifty ended in another state."}, "notes": ["DFT took every step of the relaxation. No distortion of lower symmetry was looked for, except any that an order of spins or orbitals brings, so the crystal may be unstable against one.", "The values with spin–orbit coupling rest on a further run, with no atom moved. All the others leave it out.", "The hull is built from a list of measured and predicted phases of these elements, in the same method. Most of those were relaxed by a learned potential and then loosely by DFT, which in a few left the potential's cell as it was.", "In our tests the cohesive energies of 22 transition metals missed by 0.4 eV per atom on average, and a compound carries its elements' errors in proportion.", "The states at the Fermi level are averaged over about 0.1 eV.", "A label such as Zn1 counts that element's sites, in the structure's order.", "Our list of phases has no other structure of this formula, so none was compared."], "caution": "Some of these results are doubtful; see the notes after them.", "structure": {"cell": {"a": 4.405, "c": 6.333}, "sites": [["Hf", "1a", 0, 0, 0], ["Ti", "1d", 0.5, 0.5, 0.5], ["Pd", "4i", 0, 0.5, 0.2592], ["Zn", "1b", 0, 0, 0.5], ["Zn", "1c", 0.5, 0.5, 0]], "relaxed_in": "r²SCAN", "before_relaxation": {"source": "a calculated one from the Open Quantum Materials Database", "space_group": "P4/mmm", "cell": {"a": 4.456, "c": 6.333}, "sites": [["Hf", "1a", 0, 0, 0], ["Ti", "1d", 0.5, 0.5, 0.5], ["Pd", "4i", 0, 0.5, 0.2588], ["Zn", "1b", 0, 0, 0.5], ["Zn", "1c", 0.5, 0.5, 0]]}}, "values": {"formation_energy_eV_per_atom": -0.639, "energy_above_hull_meV_per_atom": 29, "cohesive_energy_eV_per_atom": 4.44, "band_gap_eV": 0.0, "states_at_fermi_level_per_eV_per_atom": 0.59, "unenhanced_sommerfeld_coefficient_mJ_per_K2_per_mol_of_atoms": 1.39, "density_g_per_cm3": 10.58, "volume_Å3_per_atom": 15.36, "magnetic_order": "none", "formation_energy_with_spin_orbit_eV_per_atom": -0.639, "band_gap_with_spin_orbit_eV": 0.0, "states_at_fermi_level_with_spin_orbit_per_eV_per_atom": 0.59, "dimensions_of_bonding": 3, "is_polar": false, "nearest_neighbours_Å": {"Pd–Zn": 2.68, "Ti–Pd": 2.68, "Hf–Pd": 2.75}, "neighbours": {"Hf": "8 Pd at 2.75 Å and 6 Zn (4 at 3.11 and 2 at 3.17 Å)", "Ti": "8 Pd at 2.68 Å and 6 Zn (4 at 3.11 and 2 at 3.17 Å)", "Pd": "2 Ti at 2.68 Å, 4 Zn (2 at 2.68 and 2 at 2.75 Å), 2 Hf at 2.75 Å and 5 Pd (1 at 3.05 and 4 at 3.11 Å)", "Zn1": "8 Pd at 2.68 Å, 4 Ti at 3.11 Å and 2 Hf at 3.17 Å", "Zn2": "8 Pd at 2.75 Å, 4 Hf at 3.11 Å and 2 Ti at 3.17 Å"}, "lowest_mixture_of_other_formulas": [{"formula": "HfPd3", "space_group": "P6_3/mmc", "share_of_atoms": 0.5, "formation_energy_eV_per_atom": -0.881, "structure_is_from": "the Materials Project"}, {"formula": "TiZn2", "space_group": "P6_3/mmc", "share_of_atoms": 0.25, "formation_energy_eV_per_atom": -0.29, "structure_is_from": "the Materials Project"}, {"formula": "TiPd2Zn", "space_group": "I4/mmm", "share_of_atoms": 0.167, "formation_energy_eV_per_atom": -0.634, "structure_is_from": "Alexandria"}, {"formula": "PdZn", "space_group": "P4/mmm", "share_of_atoms": 0.083, "formation_energy_eV_per_atom": -0.596, "structure_is_from": "the Materials Project"}], "energy_above_that_mixture_meV_per_atom": 29, "lower_form_from_a_second_start": {"space_group": "P4/mmm", "cell": {"a": 4, "c": 7.573}, "sites": [["Hf", "1a", 0, 0, 0], ["Ti", "1d", 0.5, 0.5, 0.5], ["Pd", "4i", 0, 0.5, 0.2566], ["Zn", "1b", 0, 0, 0.5], ["Zn", "1c", 0.5, 0.5, 0]]}}, "notes_on_the_results": {"notes": ["Started from a learned potential's guess instead, DFT relaxes the crystal into another form, with space group P4/mmm and 15.15 Å³ per atom, which is 25 meV per atom lower, and which the energy above the hull doesn't count.", "Neighbours in that form: Hf has 8 Pd at 2.79 Å and 4 Zn at 2.83 Å [cuboctahedron]. Ti has 8 Pd at 2.72 Å and 4 Zn at 2.83 Å [cuboctahedron]. Pd has 2 Ti at 2.72 Å, 4 Zn (2 at 2.72 and 2 at 2.79 Å), 2 Hf at 2.79 Å and 4 Pd at 2.83 Å [cuboctahedron]. Zn1 has 8 Pd at 2.72 Å and 4 Ti at 2.83 Å [cuboctahedron]. Zn2 has 8 Pd at 2.79 Å and 4 Hf at 2.83 Å [cuboctahedron].", "The other values and the later notes are of the crystal, and not of that form.", "The formation energy is relative to hcp Hf, ω-Ti (lower in r²SCAN than its usual form), fcc Pd (ferromagnetic in r²SCAN, unlike the real metal; the moments lower that metal by about 10 meV per Pd atom) and hcp Zn.", "No lower state came from starting with parallel or opposed spins."]}, "run_times": {"relaxation_and_ground_state": ["The learned potential PET-MAD, first guess at the structure, which DFT may not use (8 atoms): 12 s on 4 vCPUs (AMD EPYC).", "r²SCAN single point, 21 runs: from 8 s (8 atoms, 294 k-points, light settings) to 52 s (16 atoms, 128 k-points, spin-polarised, light settings) on 4 vCPUs (AMD EPYC), summing to 6.2 min.", "r²SCAN single point, 2 runs (16 atoms, spin-polarised, light settings): 16 s (128 k-points) and 18 s (192 k-points) on 16 vCPUs (AMD EPYC).", "r²SCAN relaxation, 3 runs (8 atoms): from 10 s (108 k-points, 4 steps) to 19 s (294 k-points, 5 steps) on 4 vCPUs (AMD EPYC), summing to 47 s.", "r²SCAN single point with band energies (8 atoms, 384 k-points, bands at 186 k-points): 27 s on 4 vCPUs (AMD EPYC).", "r²SCAN single point with density of states (8 atoms, 245 k-points, 1,960-point k-mesh for the density of states): 21 s on 4 vCPUs (AMD EPYC).", "r²SCAN+SOC single point with density of states (8 atoms, 245 k-points, 1,960-point k-mesh for the density of states): 27 s on 16 vCPUs (AMD EPYC).", "Together these used 48 vCPU-minutes."]}}